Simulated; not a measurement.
{"formula": "LaZn2PN4", "space_group": "I-42m", "property": "second-order optical susceptibility", "method": {"name": "r²SCAN perturbation theory to third order, for the electrons at low frequency with the ions held", "program": "The DFT code, with our own scripts for the figures over directions", "known_error": "In our tests on 17 crystals with gaps over 1.5 eV in r²SCAN, a main entry was typically 15% from the one measured with infrared light and at worst 3 times it, in NaNO₂, and small entries were far rougher."}, "notes": ["The response has local fields but no excitons, and keeps r²SCAN's own gap, which is about 2.4 eV on its k-mesh, though a mesh can miss the band edges.", "d is half of χ⁽²⁾, in Voigt's notation with x, y and z along a, b and c. Symmetry, and Kleinman's at low frequency, gives the entries that aren't listed, and all change sign in the inverted crystal.", "A powder's d is Kurtz and Perry's root mean square over orientations, which ignores phase matching. The largest d is a size, without its sign.", "The remaining notes are on the crystal's structure and ground state.", "The gap in r²SCAN is typically 20 to 30% too narrow, by our tests."], "structure": {"cell": {"a": 5.23, "c": 6.98}, "sites": [["La", "2a", 0, 0, 0], ["Zn", "4d", 0, 0.5, 0.25], ["P", "2b", 0, 0, 0.5], ["N", "8i", 0.1849, 0.1849, 0.3655]], "relaxed_in": "r²SCAN", "starting_structure": "a calculated one from the Alexandria database"}, "values": {"powder_d_pm_per_V": 7.72, "largest_d_with_pump_and_harmonic_polarised_alike_pm_per_V": 10.5, "light_polarised_for_that_d": "at θ = 55° from z and φ = 45° from x", "d_pm_per_V": {"d14": -9.14}, "refractive_indices_for_light_polarised": {"across c": 2.541, "along c": 2.434}, "miller_ratio_pm_per_V": 0.052}, "ground_state": {"method": "r²SCAN", "program": "dft", "energy_above_hull_meV_per_atom": 0, "magnetic_order": "none"}, "notes_on_the_results": {"notes": ["Miller's ratio is the powder's d over the cube of the mean linear susceptibility. The run bounds its own numerical error at 0.01 pm/V in an entry of d."]}, "run_times": {"this_property": ["r²SCAN DFPT Raman tensors and χ⁽²⁾ with their ground state (8 atoms, 5×5×5 k-mesh, further k-points of its own for the field's response): 25 s on 16 vCPUs (AMD EPYC)."]}}